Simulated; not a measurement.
{"formula": "KNaLaNbO5", "space_group": "P4/nmm", "property": "point defect", "of": {"defect": "K vacancy"}, "method": {"name": "r²SCAN supercell at one k-point, searched from several starting structures in PBEsol, corrected for its size, and set against HSE06's band edges", "program": "VASP 6.6.1, with our DFT code for the band edges and the permittivity, and pydefect 0.10.1 for the correction", "known_error": "This sort of defect wasn't checked systematically, but donors' levels deeper than 0.1 eV were 0.4 eV from measured ones on average, and anion vacancies' 0.6 eV, and localised holes were up to 0.8 eV too deep; formation energies were 0.5 eV off for Schottky and Frenkel pairs, nearly all in halides, and a like calculation of neutral oxygen vacancies was 0.8 eV off."}, "notes": ["Charges from +1 to −1 were calculated, in a supercell of 72 atoms whose images lie 11.6 Å apart. There, at one mean-value k-point, away from Γ, VASP relaxed five defect structures with PBEsol, and then, with r²SCAN, the best at each charge that the defect held. A relaxation stops, often at its first step in the second functional, once it is predicted to gain under 4 meV more in the first or 8 meV in the second, and that gain is counted. One that runs out of steps may have up to 50 meV left. The size correction (after Kumagai and Oba) uses a static permittivity of 13.7 to 13.9 by axis.", "In such a compound of Nb, HSE06's gap may be too wide as well as too narrow, and the levels' depths err with it. The edges' error also passes into the formation energies of charged states, and of those with a shallow or localised carrier.", "The remaining notes are on the crystal's structure and ground state.", "In a wide-gap oxide of Ti, V, Nb, Ta, Mo or W, the gap in r²SCAN is typically 0 to 15% below the measured edge of absorption, by our tests."], "caution": "Some of these results are doubtful; see the notes after them.", "structure": {"origin_choice": 2, "cell": {"a": 5.796, "c": 8.271}, "sites": [["K", "2a", 0.75, 0.25, 0], ["Na", "2c", 0.25, 0.25, 0.2413], ["La", "2b", 0.75, 0.25, 0.5], ["Nb", "2c", 0.25, 0.25, 0.747], ["O", "2c", 0.25, 0.25, 0.9686], ["O", "8j", 0.0216, 0.0216, 0.6762]], "relaxed_in": "r²SCAN", "starting_structure": "a measured one from the Crystallography Open Database"}, "values": {"host_band_gap_eV": 5.07, "stable_charges": [0, -1], "further_charges_may_be_stable": true, "transition_levels": [{"charges": "0/-1", "above_valence_band_eV": 1.25, "below_conduction_band_eV": 3.82, "kind": "hole localised at the defect"}], "formation_energy_with_fermi_level_at_valence_band_top_eV": {"0": 1.37, "-1": 2.62}, "formation_energy_with_fermi_level_in_mid_gap_eV": 0.08, "growth_for_these_energies": {"favours_the_defect": "most", "chemical_potentials_from_elements_at_0_K_eV": {"K": -2.49}, "in_equilibrium_with": ["O₂ gas at 1000 K and 1 bar", "solid Na₃NbO₄ from the Materials Project", "solid LaNbO₄ from the Materials Project", "solid La₃NbO₇ from the Materials Project"]}, "opposite_growth": {"chemical_potentials_from_elements_at_0_K_eV": {"K": 0.0}, "in_equilibrium_with": ["elemental K"], "adds_to_formation_energy_eV": 2.49}, "unpaired_electrons": {"0": 1, "-1": 0}, "capture_of_a_carrier": {"charge_before": 0, "captures": "electron", "zero_phonon_line_eV": 3.82, "relaxation_energy_eV": 1.67, "mean_phonon_energy_meV": 49, "huang_rhys_factor": 34.3, "classical_barrier_to_nonradiative_capture_eV": 0.69, "emission_peak_if_radiative_eV": 2.14, "emission_width_at_300_K_eV": 0.78}}, "ground_state": {"method": "r²SCAN", "program": "our DFT code", "energy_above_hull_meV_per_atom": 0, "magnetic_order": "none"}, "notes_on_the_results": {"notes": ["Aligned by the mean electrostatic potential, HSE06's valence-band top lies 0.71 eV below r²SCAN's, and its conduction-band bottom 0.31 eV above r²SCAN's, whose gap is 4.05 eV with the supercell's settings. Unless it is said below, a deep level stays put while those edges move, so its depth changes by that edge's shift.", "At the level (0/−1) the hole is localised on a pair of O that were 2.66 Å apart. Its energy is taken from the orbital that it empties, in the distorted cell with that orbital filled, since r²SCAN would spread it out, and moves with the valence-band top from r²SCAN to HSE06. It isn't known whether the defect can turn positive, since no starting structure put a second hole into the first one's distortion.", "At a charge of −1, its 12 nearest O (at first 2.91 to 3.38 Å away) move about 0.05 Å outwards, and its 4 nearest Na (at first 3.52 Å away) move about 0.1 Å inwards. At a charge of 0 the defect has the localised hole. It is shared by two O, which close from 2.66 to 2.30 Å and hold 45% and 43% of its orbital.", "At a charge of 0 the defect can capture an electron from the conduction-band bottom, which frees 3.82 eV. The atoms then move, by 4.2 amu^½ Å in mass-weighted distance, and give 1.67 eV to phonons, so the emission peaks at 2.14 eV. Of that relaxation, 0.43 eV is the correction for the cell's size, mostly for the ions' polarisation beyond it. The motion and its forces are only those within the cell. By the forces that set off that motion, the phonons' mean energy is 49 meV, and so the Huang–Rhys factor is 34. That makes the band 0.67 eV wide at half its height in the cold, and 0.78 eV at 300 K. The two states' parabolas cross 0.69 eV up, which is the classical barrier to capture without light. Any error in HSE06's gap passes into these energies. Stiff modes rule the phonons' mean energy, so the Huang–Rhys factor is a lower bound. The electron is taken from its band's edge, though by this method it first traps itself in this crystal, by 0.66 eV, which would lower the zero-phonon line by as much. In our tests in GaN, this method's emission peaks were 0.15 to 0.9 eV too low.", "Much of the conduction-band bottom lies on La, whose 4f levels r²SCAN misplaces, so the defect's levels are less sure than usual.", "With the Fermi level at the valence-band top, Na on K's site and a distant vacancy of Na together cost 2.8 eV less, so there this vacancy may turn into such a pair. By this method a hole also traps itself in the perfect crystal, by 0.96 eV, so no more than the rest of its depth binds it to the defect.", "O₂ is taken as no richer than at 1000 K and 1 bar, and all else is at 0 K. With the Fermi level less than 2.45 eV below the conduction-band bottom its energy is below zero, so it would form until it had pushed the Fermi level back."]}, "run_times": {"this_property": ["Our DFT code, r²SCAN single point (18 atoms, 36 k-points): 7 s on 4 vCPUs (Intel Xeon 6975P-C).", "Our DFT code, HSE06 single point (18 atoms, 32 k-points): 42 s on 16 vCPUs (AMD EPYC).", "Our DFT code, r²SCAN single point with band energies (18 atoms, 64 k-points, bands at 4 k-points): 12 s on 4 vCPUs (AMD EPYC).", "Our DFT code, r²SCAN DFPT Γ-point phonons, permittivity and Born charges with their ground state (18 atoms, 36 k-points, further k-points of its own for the field's response): 37 s on 16 vCPUs (AMD EPYC).", "pydefect, finite-size charge corrections, 11 runs: 2 to 3 s each on 4 vCPUs (AMD EPYC), summing to 28 s.", "Its runs, timed or not, include those on the perfect crystal, and any on an element, but not those behind its hull of competing phases."]}}